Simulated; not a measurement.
{"formula": "SrPt4Ga2Al", "space_group": "R-3m", "property": "electric field gradients and quadrupole couplings", "method": {"name": "r²SCAN", "program": "dft", "known_error": "These runs use's own PAW data, which differ from the ground state's."}, "notes": ["The gradients are for atoms at rest. Vzz is the tensor's principal value of largest size. A coupling is the size of eQVzz/h, for the isotope's tabulated quadrupole moment Q (Stone, IAEA, INDC(NDS)-0833, 2021). A site's number counts its element's sites in the structure's order.", "Spin–orbit coupling is left out, which can move the gradients at and beside Pt. In our tests it moved some heavy elements' by next to nothing, and Bi's in Bi₂Se₃ by over half."], "caution": "Some of these results are doubtful; see the notes after them.", "values": {"sites": {"Sr": {"Vzz_1e21_V_per_m2": -2.86, "asymmetry": 0.0, "isotope": "87Sr", "quadrupole_coupling_size_MHz": 21.1, "highest_NQR_line_MHz": 3.52}, "Pt1": {"Vzz_1e21_V_per_m2": 4.02, "asymmetry": 0.0, "Vzz_axis": "along c (towards a neighbouring Ga)"}, "Pt2": {"Vzz_1e21_V_per_m2": 5.22, "asymmetry": 0.0, "Vzz_axis": "along c (towards a neighbouring Al)"}, "Ga": {"Vzz_1e21_V_per_m2": 9.96, "asymmetry": 0.0, "isotope": "69Ga", "quadrupole_coupling_size_MHz": 41.2, "highest_NQR_line_MHz": 20.6}, "Al": {"Vzz_1e21_V_per_m2": -0.55, "asymmetry": 0.0, "isotope": "27Al", "quadrupole_coupling_size_MHz": 1.96, "highest_NQR_line_MHz": 0.589}}}, "structure": {"cell": {"a": 4.283, "c": 27.514}, "sites": [["Sr", "3a", 0, 0, 0], ["Pt", "6c", 0, 0, 0.1387], ["Pt", "6c", 0, 0, 0.4114], ["Ga", "6c", 0, 0, 0.2435], ["Al", "3b", 0, 0, 0.5]], "relaxed_in": "r²SCAN", "starting_structure": "a calculated one from the Alexandria database"}, "ground_state": {"method": "r²SCAN", "program": "dft", "energy_above_hull_meV_per_atom": 117, "magnetic_order": "none"}, "notes_on_the_results": {"notes": ["At Pt1, a coarser mesh of k-points changes the gradient by 11%.", "At Pt2, a coarser mesh of k-points changes the gradient by 7%.", "By Löwdin's projections in the DFT code, Pt1's d orbitals hold 9.06 electrons, and dxy + dx²−y² − (dxz + dyz)/2 − dz² is −0.04, with z along the axis of Vzz; Pt2's d orbitals hold 9.05 electrons, and dxy + dx²−y² − (dxz + dyz)/2 − dz² is −0.12, with z along the axis of Vzz. These counts move charge from anions to cations, so they compare only between sites with like neighbours, and to about 0.03 electron. A positive imbalance makes Vzz more positive, but uneven p orbitals, which aren't counted, often outweigh it.", "The gradient at Pt1 and Pt2 is what is left of large parts that cancel.", "At Sr, Ga and Al, a coarser mesh of k-points may change the gradient by up to a quarter, or by 0.04 × 10²¹ V/m² where it is small.", "We haven't compared a gradient at Pt1 and Pt2 with measurement, so the known error doesn't cover it."]}, "run_times": {"this_property": ["r²SCAN single point with electric field gradients (8 atoms, 3,200 k-points): 3.9 min on 4 vCPUs (Intel Xeon).", "r²SCAN single point with electric field gradients on a coarser k-mesh as a check (8 atoms, 1,350 k-points): 54 s on 4 vCPUs (Intel Xeon).", "r²SCAN single point (8 atoms, 722 k-points): 45 s on 4 vCPUs (Intel Xeon).", "Together these used 22 vCPU-minutes."]}}